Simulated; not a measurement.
{"formula": "AgAu4Ga2", "space_group": "C2/m", "property": "relaxed structure and formation energy", "method": {"name": "r²SCAN", "program": "dft", "known_error": "On alloys and other crystals with few anions or none in our tests, it missed measured formation enthalpies by 0.05 eV per atom and volumes by 1.5% on average. Its competing phases and elements may have used any of our builds. Put on one zero, their energies agreed within 0.13 meV per atom in nine of ten, but about one magnetic run in fifty ended in another state."}, "notes": ["A learned potential took the relaxation's first steps, and DFT finished it. No distortion of lower symmetry was looked for, except any that an order of spins or orbitals brings, so the crystal may be unstable against one.", "The values with spin–orbit coupling rest on a further run, with no atom moved. All the others leave it out.", "The hull is built from a list of measured and predicted phases of these elements, in the same method. Most of those were relaxed by a learned potential and then loosely by DFT, which in a few left the potential's cell as it was.", "In our tests the cohesive energies of 22 transition metals missed by 0.4 eV per atom on average, and a compound carries its elements' errors in proportion.", "The states at the Fermi level are averaged over about 0.1 eV.", "The formation energy is relative to fcc Ag, fcc Au and α-Ga.", "Our list of phases has no other structure of this formula, so none was compared."], "values": {"formation_energy_eV_per_atom": -0.076, "energy_above_hull_meV_per_atom": 80, "cohesive_energy_eV_per_atom": 3.25, "band_gap_eV": 0.0, "states_at_fermi_level_per_eV_per_atom": 0.25, "unenhanced_sommerfeld_coefficient_mJ_per_K2_per_mol_of_atoms": 0.59, "density_g_per_cm3": 13.66, "volume_Å3_per_atom": 17.98, "magnetic_order": "none", "formation_energy_with_spin_orbit_eV_per_atom": -0.079, "band_gap_with_spin_orbit_eV": 0.0, "states_at_fermi_level_with_spin_orbit_per_eV_per_atom": 0.25, "dimensions_of_bonding": 3, "is_polar": false, "nearest_neighbours_Å": {"Au–Ga": 2.57, "Ag–Au": 2.87}, "neighbours": {"Ag": "8 Au (4 at 2.87 and 4 at 3.03 Å) and 2 Ga at 2.88 Å", "Au": "3 Ga (1 at 2.57, 1 at 2.65 and 1 at 2.85 Å), 4 Au at 2.80 to 3.03 Å and 2 Ag at 2.87 and 3.03 Å", "Ga": "6 Au (2 at 2.57, 2 at 2.65 and 2 at 2.85 Å), 2 Ga at 2.85 and 2.92 Å and 1 Ag at 2.88 Å"}, "lowest_mixture_of_other_formulas": [{"formula": "Au3Ga2", "space_group": "Pnma", "share_of_atoms": 0.714, "formation_energy_eV_per_atom": -0.187, "structure_is_from": "Alexandria"}, {"formula": "AgAu", "space_group": "P4/mmm", "share_of_atoms": 0.286, "formation_energy_eV_per_atom": -0.079, "structure_is_by_analogy": true}], "energy_above_that_mixture_meV_per_atom": 80}, "structure": {"cell": {"a": 7.198, "b": 7.107, "c": 5.657, "beta": 119.59}, "sites": [["Ag", "2a", 0, 0, 0], ["Au", "8j", 0.2114, 0.1971, 0.7196], ["Ga", "4i", 0.4558, 0, 0.2189]], "relaxed_in": "r²SCAN", "before_relaxation": {"source": "a calculated one from the Alexandria database", "space_group": "C2/m", "cell": {"a": 7.48, "b": 7.22, "c": 5.562, "beta": 120.67}, "sites": [["Ag", "2a", 0, 0, 0], ["Au", "8j", 0.213, 0.1982, 0.7206], ["Ga", "4i", 0.4643, 0, 0.228]]}}, "notes_on_the_results": {"notes": ["No lower state came from starting with parallel spins."]}, "run_times": {"relaxation_and_ground_state": ["The learned potential PET-MAD, first guess at the structure, which DFT may not use (7 atoms): 9 s on 4 vCPUs (AMD EPYC).", "r²SCAN single point, 5 runs (7 atoms): from 13 s (80 k-points, spin-polarised) to 37 s (294 k-points, spin-polarised, light settings) on 4 vCPUs (Intel Xeon), summing to 1.9 min.", "r²SCAN relaxation, 2 runs (7 atoms): 9 s (288 k-points, 7 steps) and 31 s (704 k-points, 5 steps) on 16 vCPUs (Intel Xeon).", "r²SCAN single point with band energies (7 atoms, 360 k-points, bands at 490 k-points): 22 s on 16 vCPUs (Intel Xeon).", "r²SCAN single point with density of states (7 atoms, 144 k-points, 1,152-point k-mesh for the density of states): 15 s on 16 vCPUs (Intel Xeon).", "r²SCAN+SOC single point with density of states (7 atoms, 144 k-points, 1,152-point k-mesh for the density of states): 48 s on 16 vCPUs (Intel Xeon).", "Together these used 42 vCPU-minutes."]}}